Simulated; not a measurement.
{"series": "Core levels after adsorption of the hydrides of group 16 on bare monoclinic HfO₂(-111)", "what_changes": "the element", "about": "These values are gathered from the members' own records, and the series may have further members that aren't given here. A pair of members is compared in the methods that have both. The methods disagree on it if two put it in opposite orders, each by more than any stated margin, and it's otherwise too close to tell if one is within that margin. Signs are counted likewise. A percentage is null where the mean size is within the margin. Agreement between methods doesn't show that they're right.", "quantities": [{"quantity": "shift of the named atom's line from the free molecule's, in eV", "methods_and_checks": ["Plane-wave PAW DFT in VASP 6.6.1, as the difference of total energies with and without a core hole, corrected on a surface for the hole's periodic images. Each functional takes the same structure, which r²SCAN+rVV10 in our DFT code relaxed, mostly from a learned potential's proposal. Each element's binding energies are tied to one measured line, so the functionals' agreement on their size shows little, and it's their changes between members that test them. The runs have a frozen core, and on our test molecules r²SCAN's 2p shifts of Al, Si, P and S were on average 6 to 7% larger than all-electron PySCF's, by up to 0.6 eV, and some metals' were off by as large a share or more. A small shift whose initial- and final-state parts nearly cancel can be off by a larger one. A member with unlike atoms of an element gives the sort that its note names. Unless the quantity names an element, that atom can be of another element from one member to the next, as the one that binds comes first. Outside metals each face has its own zero, its vacuum level, so a change of binding energy between faces includes that of their potentials, and spectra wouldn't show it as it stands. Members can differ in their site and coverage, and their own records have the known errors."], "members": [{"member": "H2O", "note": "1s of O in H2O, bonded to 2 H, and to Hf of the surface; counted from free H2O's O bonded to 2 H; its sort is unchecked against measurements", "r²SCAN": -1.69, "HSE06": -1.7, "PBEsol": -1.73}, {"member": "H2S", "note": "2p3/2 of S in H2S, bonded to 2 H, and to Hf of the surface; counted from free H2S's S bonded to 2 H; its sort is unchecked against measurements", "r²SCAN": -1.37, "HSE06": -1.3, "PBEsol": -1.42}], "agreement": {"margin": 0.1, "all methods": {"on_each_member's_sign": {"agree": 2, "disagree": 0}, "on_each_pair's_order": {"agree": 1, "disagree": 0}}, "HSE06 against r²SCAN": {"on_each_member's_sign": {"agree": 2, "disagree": 0}, "on_each_pair's_order": {"agree": 1, "disagree": 0}, "mean_difference": 0.03, "mean_absolute_difference_as_percent_of_the_mean_size": 2.6, "mean_absolute_difference_in_changes_between_members_as_percent_of_their_mean_size": 25.0}, "PBEsol against r²SCAN": {"on_each_member's_sign": {"agree": 2, "disagree": 0}, "on_each_pair's_order": {"agree": 1, "disagree": 0}, "mean_difference": -0.045, "mean_absolute_difference_as_percent_of_the_mean_size": 2.9, "mean_absolute_difference_in_changes_between_members_as_percent_of_their_mean_size": 3.1}}}, {"quantity": "shift from the substrate's own line, of a surface atom that the species has changed, in eV", "methods_and_checks": ["Plane-wave PAW DFT in VASP 6.6.1, as the difference of total energies with and without a core hole, corrected on a surface for the hole's periodic images. Each functional takes the same structure, which r²SCAN+rVV10 in our DFT code relaxed, mostly from a learned potential's proposal. Each element's binding energies are tied to one measured line, so the functionals' agreement on their size shows little, and it's their changes between members that test them. The runs have a frozen core, and on our test molecules r²SCAN's 2p shifts of Al, Si, P and S were on average 6 to 7% larger than all-electron PySCF's, by up to 0.6 eV, and some metals' were off by as large a share or more. A small shift whose initial- and final-state parts nearly cancel can be off by a larger one. A member with unlike atoms of an element gives the sort that its note names. Unless the quantity names an element, that atom can be of another element from one member to the next, as the one that binds comes first. Outside metals each face has its own zero, its vacuum level, so a change of binding energy between faces includes that of their potentials, and spectra wouldn't show it as it stands. Members can differ in their site and coverage, and their own records have the known errors."], "members": [{"member": "H2O", "note": "4f7/2 of surface Hf bonded to 6 O, and to O of the species; its sort is unchecked against measurements", "r²SCAN": 0.09, "HSE06": 0.11, "PBEsol": 0.08}, {"member": "H2S", "note": "4f7/2 of surface Hf bonded to 6 O, and to S of the species; its sort is unchecked against measurements", "r²SCAN": 0.23, "HSE06": 0.25, "PBEsol": 0.21}], "agreement": {"margin": 0.1, "all methods": {"on_each_member's_sign": {"agree": 1, "disagree": 0, "too_close_to_tell": 1}, "on_each_pair's_order": {"agree": 1, "disagree": 0}}, "HSE06 against r²SCAN": {"on_each_member's_sign": {"agree": 1, "disagree": 0, "too_close_to_tell": 1}, "on_each_pair's_order": {"agree": 1, "disagree": 0}, "mean_difference": 0.02, "mean_absolute_difference_as_percent_of_the_mean_size": 12.5, "mean_absolute_difference_in_changes_between_members_as_percent_of_their_mean_size": 0.0}, "PBEsol against r²SCAN": {"on_each_member's_sign": {"agree": 1, "disagree": 0, "too_close_to_tell": 1}, "on_each_pair's_order": {"agree": 1, "disagree": 0}, "mean_difference": -0.015, "mean_absolute_difference_as_percent_of_the_mean_size": 9.4, "mean_absolute_difference_in_changes_between_members_as_percent_of_their_mean_size": 7.1}}}]}